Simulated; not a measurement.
{"formula": "Na3Ce2PrS6", "space_group": "C2/m", "property": "effective masses", "method": {"name": "r²SCAN without spin–orbit coupling or phonons, as the bare bands' conductivity masses, averaged over each edge's carriers at 300 K", "program": "Our DFT code and BoltzTraP2 26.3.1", "known_error": "We have no test on magnets or on bands as narrow as its holes', whose masses depend strongly on the functional, and whose real carriers often hop as small polarons."}, "notes": ["A carrier's mass is the harmonic mean over directions.", "The distance to the next band is the least at one k-point, among the states within 0.1 eV of the edge.", "A density-of-states mass is that of one band with both spins which would hold as many carriers.", "Real 4f levels, which are left out, can lie within the gap, and then take the place of a band edge.", "The moments are held in their order, which a real crystal may have lost at 300 K. Another order, even of nearly the same energy, can halve or double a heavy mass.", "Values are capped at 50 mₑ. A heavier mass is only rough, and the interpolation's noise can make it far too light.", "Coordinates of k are in the reciprocal axes of the conventional cell.", "The remaining notes are on the crystal's structure and ground state.", "Pr is calculated as trivalent, with its 4f electrons held in the core, so their moment and levels are left out. Its PAW file is pslibrary's, regenerated with an added f projector that was set by agreement with VASP.", "r²SCAN leaves the 4f electron of trivalent Ce at the Fermi level, which can make an insulator a metal. A partly filled 4f shell has several states in r²SCAN, and a calculation can end in one that is up to 0.1 eV per atom above the lowest.", "Beside the open 4f shell of trivalent Ce, Eu or Yb, the gap in r²SCAN usually opens at the 4f levels, and was 4 to 8 times too narrow in our tests on five oxides.", "r²SCAN can choose the wrong magnetic order, or give one to a crystal that really has none."], "caution": "Some of these results are doubtful; see the notes after them.", "values": {"electron_mass_mₑ": 1.4, "electron_masses_by_direction_mₑ": {"normal to the ab plane": 1.1, "along a": 1.5, "along b": 1.5}, "electron_density_of_states_mass_mₑ": 1.5, "effective_density_of_conduction_states_at_300_K_per_cm3": 4.8e+19, "conduction_bottom_at": "zone-boundary point k = (0.5, 0.5, −0.5)", "distance_to_the_next_conduction_band_of_its_spin_eV": 0.05, "distance_to_the_conduction_bottom_of_the_other_spin_eV": 0.12, "hole_mass_mₑ": 49, "hole_masses_by_direction_mₑ": {"along b": 33, "along a": 33, "normal to the ab plane": "over 50"}, "hole_density_of_states_mass_mₑ": 14, "effective_density_of_valence_states_at_300_K_per_cm3": 1.4e+21, "valence_top_at": "zone-boundary point k = (0, 0, 0.5)", "distance_to_the_next_valence_band_of_its_spin_eV": 0.0, "distance_to_the_valence_top_of_the_other_spin_eV": 2.01}, "structure": {"cell": {"a": 7.216, "b": 12.498, "c": 7.052, "beta": 109.94}, "sites": [["Na", "2a", 0, 0, 0], ["Na", "4g", 0, 0.3333, 0], ["Ce", "4h", 0, 0.1667, 0.5], ["Pr", "2d", 0, 0.5, 0.5], ["S", "4i", 0.2444, 0, 0.7359], ["S", "8j", 0.2456, 0.3329, 0.7355]], "relaxed_in": "r²SCAN", "starting_structure": "a calculated one from the Alexandria database"}, "ground_state": {"method": "r²SCAN", "program": "our DFT code", "energy_above_hull_meV_per_atom": 0, "magnetic_order_without_the_4f_moments_of_Pr": "ferromagnetic", "kind_of_order_is_decided_in_this_method": false}, "notes_on_the_results": {"notes": ["Holes, whose edge lies at the zone-boundary point k = (0, 0, 0.5): 33.2 mₑ along b, 33.2 along a and 730 normal to the ab plane, with a harmonic mean of 48.7. Their density-of-states mass, that of one band with both spins which would hold as many carriers as all their valleys do, is 14.5 mₑ. At the edge's own wavevector, the next band of its spin lies 0.11 eV lower. Among the states within 0.1 eV of the edge, that vertical distance falls to zero. The other spin's edge lies about 2.01 eV lower.", "HSE06 puts the conduction bottom at zone-boundary point k = (0, 1, 0), so the electrons' masses may differ from these.", "The gap of these bands, 0.75 eV, is well under HSE06's, 2.84, so their edges may be other states than the real ones, or have other shapes.", "The conduction band may be cerium's 4f, which r²SCAN misplaces.", "The remaining notes are on the crystal's structure and ground state.", "The magnetic order is undecided, since the lowest states are too close to rank with confidence.", "The gap depends on the order: in r²SCAN and on the same k-points, another state, with opposed spins and no net moment, has a gap that is 0.12 eV wider."]}, "run_times": {"this_property": ["Our DFT code, r²SCAN single point with band energies, 6 runs (12 atoms, 150 k-points, spin-polarised): from 36 s (bands at 320 k-points) to 2.0 min (bands at 260 k-points) on 16 vCPUs, summing to 7.7 min.", "BoltzTraP2, band interpolation and Boltzmann transport (12 atoms, 12 bands, 557 irreducible k-points): 6 s on 4 vCPUs (AMD EPYC).", "Together these used 2.1 vCPU-hours."]}}